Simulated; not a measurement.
{"formula": "CaAlF5", "space_group": "C2/c", "property": "point defect", "of": {"defect": "interstitial F"}, "method": {"name": "r²SCAN supercell at one k-point, searched from several starting structures in PBEsol, relaxed in VASP, given its energies by single points in our DFT code, corrected for its size, and set against HSE06's band edges", "program": "VASP 6.6.1 for the supercells' structures, with our DFT code for their energies, our DFT code for the band edges and the permittivity, and pydefect 0.10.1 for the correction", "known_error": "This sort of defect wasn't checked systematically, but donors' levels deeper than 0.1 eV were 0.4 eV from measured ones on average, and anion vacancies' 0.6 eV; formation energies were 0.5 eV off for Schottky and Frenkel pairs, nearly all in halides, and a like calculation of neutral oxygen vacancies was 0.8 eV off. All those tests but the oxygen vacancies' had VASP's energies for the supercells, and not our DFT code's. The cells weren't relaxed again in our DFT code, which would usually change the energies only slightly. A capture's relaxation and emission peak are more sensitive to that."}, "notes": ["Charges from +1 to −1 were calculated, in a supercell of 70 atoms whose images lie 9.7 Å apart. There, at one mean-value k-point, away from Γ, VASP relaxed nine defect structures with PBEsol, and then, with r²SCAN, the best at each charge that the defect held. A relaxation stops, often at its first step in the second functional, once it is predicted to gain under 4 meV more in the first or 8 meV in the second, and that gain is counted. One that runs out of steps may have up to 50 meV left. The size correction (after Kumagai and Oba) uses a static permittivity of 4.4 to 6.6 by axis.", "The remaining notes are on the crystal's structure and ground state.", "The gap of a halide in r²SCAN is typically 25 to 35% too narrow, by our tests."], "caution": "Some of these results are doubtful; see the notes after them.", "values": {"host_band_gap_eV": 9.63, "stable_charges": [1, 0, -1], "transition_levels": [{"charges": "+1/0", "above_valence_band_eV": 0.95, "below_conduction_band_eV": 8.68}, {"charges": "0/-1", "above_valence_band_eV": 3.06, "below_conduction_band_eV": 6.58}], "formation_energy_with_fermi_level_at_valence_band_top_eV": {"+1": 0.8, "0": 1.75, "-1": 4.8}, "formation_energy_with_fermi_level_in_mid_gap_eV": -0.01, "growth_for_these_energies": {"favours_the_defect": "most", "chemical_potentials_from_elements_at_0_K_eV": {"F": -1.09}, "in_equilibrium_with": ["the phases into which the crystal would decompose, in its place", "F₂ gas at 1000 K and 1 bar"]}, "opposite_growth": {"chemical_potentials_from_elements_at_0_K_eV": {"F": -5.16}, "in_equilibrium_with": ["the phases into which the crystal would decompose, in its place", "elemental Al", "solid AlF₃ from the Materials Project"], "adds_to_formation_energy_eV": 4.07}, "unpaired_electrons": {"+1": 0, "0": 1, "-1": 0}, "capture_of_a_carrier": {"charge_before": 0, "captures": "electron", "zero_phonon_line_eV": 6.58, "relaxation_energy_eV": 2.6, "mean_phonon_energy_meV": 49, "huang_rhys_factor": 53.4, "classical_barrier_to_nonradiative_capture_eV": 1.52, "emission_peak_if_radiative_eV": 3.98, "emission_width_at_300_K_eV": 0.98}}, "structure": {"cell": {"a": 8.722, "b": 6.311, "c": 7.324, "beta": 114.95}, "sites": [["Ca", "4e", 0, 0.4553, 0.25], ["Al", "4a", 0, 0, 0], ["F", "4e", 0, 0.0598, 0.25], ["F", "8f", 0.0123, 0.2836, 0.9725], ["F", "8f", 0.2219, 0.0188, 0.6139]], "relaxed_in": "r²SCAN", "starting_structure": "a measured one from the Crystallography Open Database"}, "ground_state": {"method": "r²SCAN", "program": "our DFT code", "energy_above_hull_meV_per_atom": 5, "magnetic_order": "none"}, "notes_on_the_results": {"notes": ["Aligned by the mean electrostatic potential, HSE06's valence-band top lies 1.11 eV below r²SCAN's, and its conduction-band bottom 0.31 eV above r²SCAN's, whose gap is 8.21 eV with the supercell's settings. Unless it is said below, a deep level stays put while those edges move, so its depth changes by that edge's shift.", "The formation energies and levels are from single points in our DFT code with r²SCAN, at the same k-point, on the structures that VASP relaxed: the perfect cell's and the defect's at charges of +1, 0 and −1. The elements' energies are our DFT code's too, as the chemical potentials are. The structures, the spins, the orbitals that decide which states count and the relaxation that follows a capture are VASP's. So are r²SCAN's own gap and band edges above, and the energy by which the perfect crystal traps a carrier, which therefore compares only roughly with the energies here.", "At a charge of −1, it has 2 Ca at 2.22 Å and 6 F at 2.46 to 2.62 Å, and 2 F atoms have moved 0.7 Å away from it. At a charge of 0, with one unpaired electron and 59% of the atoms' spin on one F, it has 2 F at 2.06 Å and 2 Ca at 2.44 Å. At a charge of +1, it has 2 F at 1.71 Å.", "These energies put the crystal 5 meV per atom above its competing phases of other formulas, which is within the functional's error, so it is taken as level with them, which narrows the chemical potentials' range or fixes them. From its element at 0 K, whatever else that would form, it costs 1.09 eV less.", "At a charge of 0 the defect can capture an electron from the conduction-band bottom, which frees 6.58 eV. The atoms then move, by 4.6 amu^½ Å in mass-weighted distance, and give 2.60 eV to phonons, so the emission peaks at 3.98 eV. Of that relaxation, 0.68 eV is the correction for the cell's size, mostly for the ions' polarisation beyond it. The motion and its forces are only those within the cell. By the forces that set off that motion, the phonons' mean energy is 49 meV, and so the Huang–Rhys factor is 53. That makes the band 0.84 eV wide at half its height in the cold, and 0.98 eV at 300 K. The two states' parabolas cross 1.5 eV up, which is the classical barrier to capture without light. Any error in HSE06's gap passes into these energies. Stiff modes rule the phonons' mean energy, so the Huang–Rhys factor is a lower bound. The electron is taken from its band's edge, though by this method it first traps itself in this crystal, by perhaps 0.26 eV, which would lower the zero-phonon line by as much. In our tests in GaN, this method's emission peaks were 0.15 to 0.9 eV too low.", "F₂ is taken as no richer than at 1000 K and 1 bar, and all else is at 0 K. With the Fermi level less than 4.83 eV below the conduction-band bottom its energy is below zero, so it would form until it had pushed the Fermi level back.", "The level (+1/0) lies inside r²SCAN's own valence band, and would leave the gap if it moved with that edge to HSE06's. By this method, the last hole at a charge of +1 is bound hardly more deeply, if at all, than one that traps itself in the perfect crystal, which gains 1.73 eV with its self-interaction avoided. So it may belong or pass to the host, and that charge may not be stable. Each charge's spin was chosen at a k-point that splits degenerate levels, and in PBEsol unless another came close there, so a higher one may be the true one. Only its likeliest places were calculated, so a lower one may have been missed. Only the nearest neighbours are listed, so longer bonds may be left out. HSE06 often makes so wide a gap too narrow, by a few tenths of an eV or, in the widest, by over 2 eV, so levels may lie further from one edge or both than is given, and one just inside the true gap may be missed. The edges' error also passes into the formation energies of charged states, and of those with a shallow or localised carrier."]}, "run_times": {"this_property": ["Our DFT code, r²SCAN single point, 5 runs: from 7 s (14 atoms, 60 k-points) to 67 s (71 atoms, 1 k-point, spin-polarised) on 4 vCPUs, summing to 3.4 min.", "Our DFT code, HSE06 single point with band energies (14 atoms, 32 k-points, bands at 2 k-points): 44 s on 16 vCPUs (AMD EPYC).", "Our DFT code, r²SCAN single point with band energies (14 atoms, 100 k-points, bands at 4 k-points): 11 s on 4 vCPUs (AMD EPYC).", "Our DFT code, r²SCAN DFPT Γ-point phonons, permittivity and Born charges with their ground state (14 atoms, 60 k-points, further k-points of its own for the field's response): 19 s on 16 vCPUs (AMD EPYC).", "pydefect, finite-size charge corrections, 12 runs: 2 to 3 s each on 4 vCPUs (AMD EPYC), summing to 30 s.", "Its runs, timed or not, include those on the perfect crystal, and any on an element, but not those behind its hull of competing phases."]}}